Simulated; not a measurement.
{"material": "amorphous Mg₅₃Mo₂₆Ni₂₁", "family": "amorphous metals", "design": {"base": "Mg", "second": "Mo", "second_percent": 26, "third": "Ni", "third_percent": 21, "fourth": null, "fourth_percent": 0}, "nominal_atomic_percent": {"Mg": 53.0, "Mo": 26.0, "Ni": 21.0}, "method": "One cell of this glass, which learned potentials quenched from the melt and DFT then relaxed. One cell's values scatter about the glass's. So fast a quench leaves more disorder than a real glass has, and the composition may really crystallise or unmix. VASP then calculated the cells in r²SCAN at one k-point, without spin. A cell counts as relaxed if no force is over 0.15 eV/Å. For the moduli, our DFT code relaxed the atoms of this cell further, to a tolerance of 0.01 eV/Å, in r²SCAN at one k-point, at VASP's volume and with spin treated as in VASP. No atom moved by more than 0.04 Å. Our DFT code then relaxed the atoms again under each of six strains, at ±1%. A cell gives no moduli if an atom then moves by over 0.15 Å. One k-point is coarse for a metal, so a finer mesh could move the moduli either way. The moduli are Voigt's averages, an upper bound. Neighbours are counted within the mean of their solid-angle shells, and their means are over the atoms. The mean bond length averages each kind of bond's median. The formation energy is from the elements' crystals and molecules, whose runs had their own cutoff and k-meshes, with no correction.", "check_against_measurements": {"summary": "Against measurements on amorphous metals, this method's mean error, and its root-mean-square error in a change, were: density 3% high and 9% (31 cases); Young's modulus 9% low and 17% (58 cases, and 2 with no value). Over amorphous materials of all sorts, they were 1% high and 2% for 50 bond lengths, and 1% high and 13% for 53 coordination numbers. No formation energy or thermal conductivity was compared. Magnetisations were compared almost only for alloys rich in Fe, Co and Ni. The spins start parallel, so a dilute alloy can keep a moment here and really be no ferromagnet, as Co₄₅Y₅₅ did, with 0.12 T. Moduli for which DFT relaxed the atoms under strain, as here, weren't compared with measurements. In those that were, a learned potential proposed how the atoms shift, which relaxes them less fully, and so gives stiffer values. So this record's method is probably further below measured moduli, on average, than that comparison shows.", "properties": {"density": {"bar": "missed, with an error in a change of 9%, against a bar of 5.5% and 80% for predicting no change", "least_change_taken_as_resolved": "10%"}, "Young's modulus": {"bar": "unchecked", "least_change_taken_as_resolved": "22%"}}}, "caution": "Some of these results are doubtful; see the notes after them.", "atoms_in_the_cell": {"Mg": 53, "Mo": 26, "Ni": 21}, "density_g_per_cm3": 4.762, "youngs_modulus_gpa": 61.43, "mean_coordination": 12.32, "mean_bond_length_angstrom": 2.9, "formation_energy_ev_per_atom": 0.156, "bulk_modulus_gpa": 71.14, "shear_modulus_gpa": 22.65, "failures": [], "structure_from_the_learned_potential": {"cubic_cell_side_angstrom": 12.104, "positions_angstrom": {"Mg": [[10.175, 6.694, 5.463], [8.046, 4.71, 7.429], [9.866, 6.367, 9.077], [10.52, 7.348, 0.408], [7.966, 7.294, 11.151], [1.291, 7.949, 0.437], [2.512, 5.546, 8.536], [7.695, 6.66, 1.96], [9.859, 3.382, 9.754], [0.503, 8.141, 9.637], [7.294, 2.494, 11.021], [5.979, 5.076, 11.884], [3.172, 8.725, 2.618], [7.957, 10.176, 1.619], [6.206, 6.808, 8.805], [2.948, 4.478, 11.451], [5.788, 9.017, 12.007], [10.513, 1.357, 7.907], [8.407, 0.29, 5.54], [4.294, 6.737, 1.249], [11.324, 1.671, 5.064], [5.659, 10.046, 9.114], [9.031, 2.374, 3.393], [1.595, 1.979, 6.615], [1.597, 5.216, 1.88], [3.19, 6.203, 4.52], [6.61, 2.433, 5.244], [7.456, 1.925, 8.104], [4.21, 3.869, 6.653], [7.924, 5.033, 4.448], [0.185, 0.592, 1.229], [3.718, 10.865, 6.874], [10.713, 10.298, 0.303], [3.666, 8.081, 7.277], [10.491, 5.556, 2.682], [4.145, 1.043, 8.705], [5.826, 6.342, 5.881], [10.138, 11.436, 3.478], [11.425, 4.291, 7.057], [1.181, 2.971, 9.276], [3.573, 7.578, 10.476], [0.728, 10.253, 2.763], [5.256, 3.912, 9.407], [0.059, 5.245, 11.076], [9.152, 4.507, 0.219], [8.119, 10.696, 10.916], [9.141, 0.959, 0.727], [6.638, 3.324, 2.038], [0.826, 6.972, 6.462], [0.572, 7.414, 3.57], [9.844, 8.532, 3.166], [11.468, 1.011, 10.711], [11.864, 3.074, 2.5]], "Mo": [[5.005, 8.912, 4.671], [3.345, 11.056, 4.084], [1.076, 11.896, 8.497], [1.722, 1.009, 3.62], [2.724, 10.287, 9.574], [8.983, 9.501, 5.705], [10.616, 8.793, 7.599], [5.195, 10.789, 2.187], [1.07, 9.733, 7.342], [10.87, 11.163, 6.464], [4.567, 2.206, 0.029], [10.901, 10.763, 9.22], [1.297, 10.776, 11.444], [3.029, 11.885, 1.394], [2.469, 2.419, 1.478], [2.317, 0.905, 11.085], [8.43, 11.179, 8.084], [2.464, 3.39, 4.079], [5.715, 11.69, 4.895], [4.412, 11.517, 11.235], [3.948, 1.299, 5.316], [8.319, 8.885, 8.711], [1.123, 11.404, 5.473], [6.175, 0.42, 0.637], [6.497, 9.293, 6.546], [4.621, 1.528, 2.931]], "Ni": [[0.482, 4.947, 4.405], [9.013, 0.748, 9.972], [0.773, 2.929, 11.947], [11.687, 9.213, 5.098], [8.13, 7.279, 6.871], [5.623, 6.017, 3.327], [7.451, 7.733, 4.42], [10.457, 4.087, 4.649], [6.012, 8.424, 2.472], [2.235, 8.999, 5.092], [1.78, 4.499, 6.303], [7.724, 4.875, 10.01], [9.14, 2.852, 6.075], [10.135, 8.684, 10.369], [7.332, 10.134, 3.983], [4.175, 4.212, 1.894], [7.228, 0.447, 2.989], [6.13, 11.959, 7.235], [6.46, 0.315, 9.913], [3.321, 9.509, 0.195], [4.885, 3.909, 4.173]]}}, "structure_relaxed_by_dft": {"cubic_cell_side_angstrom": 12.048, "positions_angstrom": {"Mg": [[10.108, 6.652, 5.469], [8.075, 4.716, 7.396], [9.853, 6.319, 9.095], [10.536, 7.393, 0.522], [8.024, 7.3, 11.114], [1.344, 7.873, 0.425], [2.42, 5.496, 8.482], [7.665, 6.646, 1.966], [9.871, 3.39, 9.827], [0.581, 8.11, 9.636], [7.235, 2.587, 10.982], [5.942, 5.098, 11.864], [3.169, 8.789, 2.557], [7.962, 10.127, 1.598], [6.254, 6.879, 8.783], [2.889, 4.316, 11.361], [5.779, 8.93, 11.95], [10.352, 1.437, 7.906], [8.369, 0.258, 5.531], [4.211, 6.631, 1.335], [11.276, 1.762, 5.1], [5.692, 10.075, 9.06], [8.99, 2.379, 3.396], [1.572, 1.862, 6.652], [1.594, 5.11, 1.853], [3.188, 6.161, 4.468], [6.535, 2.359, 5.191], [7.353, 1.993, 8.099], [4.198, 3.85, 6.576], [7.863, 4.979, 4.454], [0.081, 0.55, 1.18], [3.71, 10.873, 6.812], [10.662, 10.275, 0.214], [3.698, 8.062, 7.261], [10.426, 5.57, 2.728], [4.147, 1.109, 8.692], [5.798, 6.346, 5.895], [10.163, 11.401, 3.524], [11.342, 4.316, 7.047], [1.026, 2.97, 9.223], [3.606, 7.398, 10.449], [0.66, 10.164, 2.69], [5.232, 4.029, 9.343], [0.056, 5.289, 11.076], [9.161, 4.449, 0.298], [8.118, 10.609, 10.848], [9.154, 1.046, 0.721], [6.576, 3.254, 2.034], [0.872, 6.896, 6.352], [0.59, 7.374, 3.514], [9.765, 8.521, 3.231], [11.352, 0.907, 10.608], [11.749, 3.079, 2.468]], "Mo": [[4.948, 8.893, 4.615], [3.233, 11.134, 4.029], [1.159, 11.807, 8.559], [1.538, 1.038, 3.547], [2.801, 10.179, 9.547], [9.045, 9.498, 5.79], [10.705, 8.595, 7.559], [5.226, 10.818, 2.116], [1.141, 9.623, 7.312], [10.848, 11.203, 6.547], [4.572, 2.092, 0.037], [10.861, 10.659, 9.035], [1.287, 10.698, 11.393], [2.866, 11.706, 1.359], [2.329, 2.251, 1.36], [2.15, 0.921, 10.92], [8.337, 11.265, 8.121], [2.451, 3.333, 4.062], [5.729, 11.571, 4.778], [4.392, 11.543, 11.283], [3.864, 1.332, 5.228], [8.428, 8.893, 8.643], [1.075, 11.304, 5.396], [6.36, 0.384, 0.525], [6.521, 9.367, 6.416], [4.563, 1.458, 2.89]], "Ni": [[0.485, 4.915, 4.369], [8.869, 0.822, 10.027], [0.551, 2.895, 11.88], [11.635, 9.192, 5.067], [8.064, 7.276, 6.836], [5.631, 6.021, 3.36], [7.405, 7.66, 4.409], [10.375, 4.102, 4.676], [5.942, 8.402, 2.451], [2.306, 8.965, 5.045], [1.754, 4.356, 6.27], [7.719, 4.907, 9.988], [9.006, 2.765, 6.039], [10.184, 8.588, 10.358], [7.394, 10.034, 3.945], [4.082, 4.035, 1.818], [7.237, 0.451, 2.966], [6.097, 11.986, 7.117], [6.407, 0.344, 9.924], [3.365, 9.39, 0.137], [4.889, 3.911, 4.116]]}}, "notes_on_the_results": {"known_limit": "A later test found that the cells of amorphous Mg₅₃Mo₂₆Ni₂₁ have partly unmixed. On average, Mo is 42% of the atoms in a cell's richer half and 7% in the other, where a random mix would give about 33% and 19%. The means over the cells may therefore depend on their size, and needn't be a uniform film's."}, "run_times": ["tight r²SCAN relaxation in our DFT code, 6 runs (100 atoms): 39 to 207 s each on 16 vCPUs (AMD EPYC, Intel Xeon).", "r²SCAN relaxations in our DFT code at a strain of each sign, 21 runs (100 atoms): 81 to 251 s each on 16 vCPUs (AMD EPYC, Intel Xeon)."]}